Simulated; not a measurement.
{"formula": "Ag5CuBr8", "space_group": "I-4", "property": "relaxed structure and formation energy", "method": {"name": "r²SCAN+U+rVV10 (U = 3 eV on Cu)", "program": "dft", "known_error": "On oxides, oxysalts and halides of mono- and divalent Cu in our tests, each left out of the fit of its elements' energies, it missed measured formation enthalpies by 0.02 eV per atom on average. Its competing phases and elements may have used any of our builds. Put on one zero, their energies agreed within 0.13 meV per atom in nine of ten, but about one magnetic run in fifty ended in another state."}, "notes": ["The hull is built from a list of measured and predicted phases of these elements, in the same method. Most of those were relaxed by a learned potential and then loosely by DFT, which in a few left the potential's cell as it was.", "The energies of the metals with a U, and of O₂, F₂ and Cl₂, each have a shift that is fitted to measured formation enthalpies.", "The states at the Fermi level are averaged over about 0.1 eV.", "A label such as Ag1 counts that element's sites, in the structure's order.", "The formation energy is relative to fcc Ag, Cu's fitted energy and solid Br₂.", "Our list of phases has no other structure of this formula, so none was compared.", "r²SCAN+U+rVV10 can choose the wrong magnetic order, or give one to a crystal that really has none."], "caution": "Some of these results are doubtful; see the notes after them.", "values": {"formation_energy_eV_per_atom": -0.388, "energy_above_hull_meV_per_atom": 37, "band_gap_eV": 0.0, "states_at_fermi_level_per_eV_per_atom": 0.82, "unenhanced_sommerfeld_coefficient_mJ_per_K2_per_mol_of_atoms": 1.92, "density_g_per_cm3": 5.76, "volume_Å3_per_atom": 25.56, "magnetic_order": "ferromagnetic", "kind_of_order_is_decided_in_this_method": false, "net_moment_μB_per_formula_unit": 1.26, "dimensions_of_bonding": 3, "is_polar": false, "nearest_neighbours_Å": {"Cu–Br": 2.45, "Ag–Br": 2.7}, "neighbours": {"Ag1": "4 Br at 2.70 Å [AgBr₄, with angles of 98 and 135°]", "Ag2": "6 Br at 2.73 to 2.96 Å [AgBr₆ octahedron, angles 80 to 101°]", "Cu": "4 Br at 2.45 Å [CuBr₄, with angles of 97 and 138°]", "Br1": "1 Cu at 2.45 Å and 3 Ag (1 at 2.74, 1 at 2.81 and 1 at 2.96 Å)", "Br2": "4 Ag at 2.70 to 2.83 Å"}, "shortest_distances_of_other_pairs_Å": {"Ag–Ag": 3.49, "Ag–Cu": 3.63}, "lowest_mixture_of_other_formulas": [{"formula": "Ag5Br6", "space_group": "C2/m", "share_of_atoms": 0.786, "formation_energy_eV_per_atom": -0.418, "structure_is_from": "Alexandria"}, {"formula": "CuBr2", "space_group": "C2/m", "share_of_atoms": 0.214, "formation_energy_eV_per_atom": -0.451, "structure_is_from": "the Materials Project"}], "energy_above_that_mixture_meV_per_atom": 37}, "structure": {"cell": {"a": 9.301, "c": 8.274}, "sites": [["Ag", "2a", 0, 0, 0], ["Ag", "8g", 0.2322, 0.257, 0.6124], ["Cu", "2c", 0, 0.5, 0.25], ["Br", "8g", 0.0352, 0.2568, 0.3558], ["Br", "8g", 0.0499, 0.2635, 0.8745]], "relaxed_in": "r²SCAN+U+rVV10 (U = 3 eV on Cu)", "before_relaxation": {"source": "a calculated one from the Alexandria database", "space_group": "I-4", "cell": {"a": 10.02, "c": 8.043}, "sites": [["Ag", "2a", 0, 0, 0], ["Ag", "8g", 0.2481, 0.2519, 0.6134], ["Cu", "2c", 0, 0.5, 0.25], ["Br", "8g", 0.0525, 0.2816, 0.3671], ["Br", "8g", 0.0676, 0.2393, 0.8628]]}}, "notes_on_the_results": {"notes": ["DFT reaches this structure both by itself and after a learned potential has taken the relaxation's first steps. No distortion of lower symmetry was looked for, except any that an order of spins or orbitals brings, so the crystal may be unstable against one.", "Through its 4 Br, Ag1 shares edges with 4 Ag, and corners with 4 Ag (Ag–Br–Ag 113°). Through its 6 Br, Ag2 shares edges with 3 Ag and 1 Cu, and corners with 9 Ag (Ag–Br–Ag 113 to 142°) and 1 Cu. Through its 4 Br, Cu shares edges with 4 Ag, and corners with 4 Ag.", "The magnetic order is undecided, since the lowest states are too close to rank with confidence.", "Occupations of the d shells' natural orbitals, out of 1 for each spin, with U = 3 eV on Cu: Cu, majority 1.00 × 5 and minority 1.00 × 4, 0.70.", "The electrons with a U may settle in several states, and this is the lowest that a search found in this cell.", "Its Fermi level lies about 0.3 eV below a gap of about 2.0 eV, with 2 holes between them for every 14 atoms.", "The crystal comes out as a metal with its U, which suits insulators: a U favours moments, and an order of charges or orbitals that would open a gap can be missed."]}, "run_times": {"relaxation_and_ground_state": ["The learned potential PET-MAD, first guess at the structure, which DFT may not use (14 atoms): 12 s on 4 vCPUs (AMD EPYC).", "r²SCAN+U+rVV10 single point, 14 runs (14 atoms): from 9 s (4×4×4 k-mesh, light settings) to 40 s (32 k-points, spin-polarised, light settings) on 4 vCPUs, summing to 4.0 min.", "r²SCAN+U+rVV10 single point, 14 runs (spin-polarised): from 7 s (14 atoms, 4×4×4 k-mesh, light settings) to 3.1 min (28 atoms, 128 k-points) on 16 vCPUs, summing to 8.4 min.", "r²SCAN+U+rVV10 search for the lowest filling of the orbitals, 3 runs (14 atoms, 2×2×2 k-mesh, spin-polarised, light settings): 20 to 41 s each on 4 vCPUs, summing to 1.7 min.", "r²SCAN+U+rVV10 relaxation, 3 runs (14 atoms, spin-polarised): from 15 s (45 k-points, 2 steps) to 53 s (96 k-points, 8 steps) on 16 vCPUs, summing to 91 s.", "r²SCAN+U+rVV10 single point with band energies, 2 runs (14 atoms, 256 k-points, spin-polarised): 19 s (bands at 9 k-points) and 58 s (bands at 87 k-points) on 16 vCPUs.", "Together these used 3.4 vCPU-hours."]}}